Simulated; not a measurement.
{"formula": "Ti4CN", "space_group": "P2/m", "property": "Bader charges", "method": {"name": "r²SCAN, with Bader's analysis of the density", "program": "our DFT code", "known_error": "In our tests on over 100 crystals, our DFT code's and VASP's mean charges of an element differed by 0.01 e in the median, and by about 0.3 e at most, in perchlorates, where our DFT code's match a calculation with all the electrons."}, "notes": ["A Bader charge is not an oxidation state: in a salt it's usually smaller, and in an alloy it also counts how the atoms share the space.", "Our own script averages the atoms' charges, and gives any maximum of the density on a bond between two like atoms of a non-metal or metalloid to those atoms.", "Electrons between the atoms, as in an electride, count as an atom's unless the density has a maximum there."], "caution": "The crystal's structure or ground state is in some doubt; see the notes after the results.", "values": {"mean_charges_e": {"Ti": 1.0, "C": -2.11, "N": -1.88}, "mean_basin_volumes_Å3": {"Ti": 13.0, "C": 13.2, "N": 11.4}}, "structure": {"cell": {"a": 4.839, "b": 3.024, "c": 5.241, "beta": 90.22}, "sites": [["Ti", "2m", 0.2389, 0, 0.3363], ["Ti", "2n", 0.2425, 0.5, 0.8317], ["C", "1a", 0, 0, 0], ["N", "1f", 0, 0.5, 0.5]], "relaxed_in": "r²SCAN", "starting_structure": "a calculated one from the Alexandria database"}, "ground_state": {"method": "r²SCAN", "program": "our DFT code", "energy_above_hull_meV_per_atom": 42, "magnetic_order": "ferromagnetic", "kind_of_order_is_decided_in_this_method": false}, "notes_on_the_results": {"notes": ["The remaining notes are on the crystal's structure and ground state.", "Another structure of this formula, one from Alexandria in space group P2_1/c, lies 42 meV per atom below the crystal.", "The magnetic order is undecided, since the lowest states are too close to rank with confidence. DFT often gives a metal weak moments that the real one lacks, so this one's may not be real."]}, "run_times": {"this_property": ["Our DFT code, r²SCAN single point with Bader charges (6 atoms, 1,120 k-points, spin-polarised): 33 s on 16 vCPUs (AMD EPYC)."]}}